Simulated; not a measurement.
{"formula": "Tl5SbS6", "space_group": "C2/m", "property": "relaxed structure and formation energy", "method": {"name": "r²SCAN+rVV10", "program": "our DFT code"}, "notes": ["A learned potential took the relaxation's first steps, and DFT finished it. No distortion of lower symmetry was looked for, except any that an order of spins or orbitals brings, so the crystal may be unstable against one.", "The values with spin–orbit coupling rest on a further run, with no atom moved. All the others leave it out. In our tests on six compounds, our DFT code and VASP differed by 0.01 eV per atom on average in the coupling's effect on the formation energy.", "The hull is built from a list of measured and predicted phases of these elements, in the same method. Most of those were relaxed by a learned potential and then loosely by DFT, which in a few left the potential's cell as it was.", "Without spin–orbit coupling, which lowers free atoms of Tl, Pb, Bi and Po, the cohesive energy is too high.", "A label such as Tl1 counts that element's sites, in the structure's order.", "The formation energy is relative to hcp Tl, rhombohedral Sb and orthorhombic S₈.", "Our list of phases has no other structure of this formula, so none was compared."], "caution": "Some of these results are doubtful; see the notes after them.", "structure": {"cell": {"a": 6.88, "b": 11.911, "c": 7.667, "beta": 107.52}, "sites": [["Tl", "2a", 0, 0, 0], ["Tl", "4g", 0, 0.3342, 0], ["Tl", "4h", 0, 0.1667, 0.5], ["Sb", "2d", 0, 0.5, 0.5], ["S", "4i", 0.2341, 0, 0.7072], ["S", "8j", 0.2367, 0.3323, 0.7087]], "relaxed_in": "r²SCAN+rVV10", "before_relaxation": {"source": "a calculated one from the Alexandria database", "space_group": "C2/m", "cell": {"a": 7.002, "b": 12.124, "c": 7.717, "beta": 107.75}, "sites": [["Tl", "2a", 0, 0, 0], ["Tl", "4g", 0, 0.3335, 0], ["Tl", "4h", 0, 0.1665, 0.5], ["Sb", "2d", 0, 0.5, 0.5], ["S", "4i", 0.2357, 0, 0.7068], ["S", "8j", 0.2359, 0.3332, 0.7081]]}}, "values": {"formation_energy_eV_per_atom": -0.335, "energy_above_hull_meV_per_atom": 32, "cohesive_energy_eV_per_atom": 3.09, "band_gap_eV": 0.09, "gap_is_direct": false, "least_direct_gap_eV": 0.54, "density_g_per_cm3": 7.41, "volume_Å3_per_atom": 24.97, "magnetic_order": "none", "formation_energy_with_spin_orbit_eV_per_atom": -0.287, "band_gap_with_spin_orbit_eV": 0.07, "least_direct_gap_with_spin_orbit_eV": 0.52, "dimensions_of_bonding": 3, "is_polar": false, "nearest_neighbours_Å": {"Tl–S": 2.74, "Sb–S": 2.76}, "neighbours": {"Tl1": "6 S at 3.13 Å [TlS₆ octahedron, angles 79 to 101°]", "Tl2": "6 S (4 at 3.13 and 2 at 3.14 Å) [TlS₆ octahedron, angles 78 to 102°]", "Tl3": "6 S (2 at 2.74 and 4 at 2.75 Å) [TlS₆ octahedron]", "Sb": "6 S at 2.76 Å [SbS₆ octahedron]", "S1": "5 Tl (2 at 2.74 and 3 at 3.13 Å) and 1 Sb at 2.76 Å", "S2": "5 Tl (2 at 2.75, 2 at 3.13 and 1 at 3.14 Å) and 1 Sb at 2.76 Å"}, "shortest_distances_of_other_pairs_Å": {"Tl–Tl": 3.95, "Tl–Sb": 3.97}, "lowest_mixture_of_other_formulas": [{"formula": "Tl3SbS4", "space_group": "P-1", "share_of_atoms": 0.667, "formation_energy_eV_per_atom": -0.387, "structure_is_from": "the Materials Project"}, {"formula": "TlS", "space_group": "I4/mcm", "share_of_atoms": 0.333, "formation_energy_eV_per_atom": -0.329, "structure_is_from": "the Materials Project"}], "energy_above_that_mixture_meV_per_atom": 32}, "notes_on_the_results": {"notes": ["With a gap as narrow as this crystal's, r²SCAN+rVV10 can put the wrong valley lowest, as it does in Ge.", "Through their 6 S, Tl1 and Tl2 each share edges with 10 Tl and 2 Sb, and corners with 4 Tl (Tl–S–Tl 170 to 171°) and 2 Sb. Through its 6 S, Tl3 shares edges with 9 Tl and 3 Sb, and corners with 6 Tl (Tl–S–Tl 170 to 171°). Through its 6 S, Sb shares edges with 12 Tl, and corners with 6 Tl.", "No moments survive from a start with parallel spins.", "The band gap is indirect, from a point near k = (0.46, 0, −0.61) to a point near k = (0.56, 0, −0.03). The least direct gap lies at a point near k = (0, 0.11, 0.5). Here k is in the reciprocal axes of the conventional cell.", "Spin–orbit coupling changes the gap by at most a third, and on average narrows the direct gaps by under a third of the least one, so the bands are taken not to be inverted by it.", "In r²SCAN+rVV10, a gap as narrow as this crystal's is often half the real one, or less."], "on_the_method": {"known_error": "On compounds with a large volume per atom in our tests, it missed measured formation enthalpies by 0.06 eV per atom and volumes by 1.7% on average. Its competing phases and elements may have used any of our builds. Put on one zero, their energies agreed within 0.13 meV per atom in nine of ten, but about one magnetic run in fifty ended in another state."}}, "run_times": {"relaxation_and_ground_state": ["The learned potential PET-MAD, first guess at the structure, which DFT may not use (12 atoms): 9 s on 4 vCPUs (AMD EPYC).", "Our DFT code, r²SCAN+rVV10 single point, 4 runs (12 atoms): from 11 s (45 k-points, light settings) to 23 s (32 k-points, spin-polarised) on 4 vCPUs (Intel Xeon), summing to 69 s.", "Our DFT code, r²SCAN+rVV10 relaxation, 2 runs (12 atoms): 13 s (63 k-points, 7 steps) and 17 s (160 k-points, 3 steps) on 16 vCPUs (Intel Xeon).", "Our DFT code, r²SCAN+rVV10 single point with band energies, 3 runs (12 atoms, 84 k-points): from 9 s (bands at 66 k-points) to 18 s (bands at 151 k-points) on 16 vCPUs (Intel Xeon), summing to 37 s.", "Our DFT code, r²SCAN+rVV10+SOC single point with band energies, 2 runs (12 atoms, 45 k-points): 12 s (bands at 14 k-points) and 15 s (with a search for the band edges over many further k-points) on 16 vCPUs (Intel Xeon).", "Together these used 30 vCPU-minutes."]}}